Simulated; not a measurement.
{"formula": "CaGa2Se2S2", "space_group": "Cccm", "property": "Seebeck coefficient against doping and temperature", "of": {"carriers": "holes"}, "method": {"name": "Boltzmann equation at a constant relaxation time, on r²SCAN's bands with spin–orbit coupling", "program": "The DFT code and BoltzTraP2 26.3.1", "known_error": "In our only tests with gaps over 1 eV in r²SCAN, on three oxides and TiCoSb, whose gaps reach 2.2 eV, it fell short of all 14 measured coefficients, typically by a third. Our checks add no k-points between the lines that a note describes, so a value can occasionally be off by several times what they show, above all where many bands cross near an edge, as in a supercell."}, "notes": ["Each mass is that of one parabolic band with as many holes and the same conductivity or Seebeck coefficient.", "The values without an axis are for grains of all orientations side by side.", "While one sign of carrier conducts, the coefficient depends on how the relaxation time changes with energy, and not on its length. The second set of values has scattering in proportion to the density of states, which in doped crystals missed measurements by more, nearly always falling short, and sometimes had the wrong sign.", "The highest power factor is sought among the dopings of 10¹⁷ to 10²¹ per cm³ that give the coefficient the carriers' own sign, and leave the Fermi level within 0.5 eV of the gap.", "Doping only moves the Fermi level in the static crystal's bands, which is crude at 10²¹ per cm³. Phonon drag and polarons are left out, and whether the crystal can be so doped or so heated isn't calculated.", "The remaining notes are on the crystal's structure and ground state.", "The gap in r²SCAN is typically 20 to 30% too narrow, by our tests."], "structure": {"cell": {"a": 6.151, "b": 10.513, "c": 10.366}, "sites": [["Ca", "4a", 0, 0, 0.25], ["Ga", "8l", 0.0088, 0.2627, 0], ["Se", "8l", 0.2326, 0.9226, 0], ["S", "8k", 0.25, 0.25, 0.168]], "relaxed_in": "r²SCAN", "starting_structure": "a calculated one, made by putting other elements into a structure from the Materials Project or the Crystallography Open Database and relaxing it with the learned potential PET-OMat"}, "values": {"net_doping_per_cm3": [1e+18, 1e+19, 1e+20, 1e+21], "seebeck_coefficient_microvolt_per_K": {"300 K": [535, 339, 159, 46], "600 K": [632, 434, 242, 89], "900 K": [689, 491, 296, 125]}, "seebeck_coefficient_with_scattering_by_density_of_states_microvolt_per_K": {"300 K": [480, 284, 108, 6], "600 K": [570, 372, 182, 34], "900 K": [623, 425, 230, 62]}, "seebeck_coefficient_by_axis_microvolt_per_K": {"a": {"300 K": [539, 343, 164, 55], "600 K": [643, 445, 254, 103], "900 K": [705, 507, 312, 141]}, "b": {"300 K": [538, 342, 162, 32], "600 K": [628, 430, 236, 67], "900 K": [675, 476, 280, 100]}, "c": {"300 K": [515, 318, 132, 109], "600 K": [634, 437, 253, 154], "900 K": [730, 533, 342, 184]}}, "conductivity_over_relaxation_time_1e18_per_ohm_m_s": {"300 K": [0.038, 0.37, 3.6, 27], "600 K": [0.033, 0.33, 3.2, 25], "900 K": [0.028, 0.28, 2.7, 22]}, "conductivity_over_relaxation_time_by_axis_1e18_per_ohm_m_s": {"a": {"300 K": [0.026, 0.26, 2.5, 21], "600 K": [0.024, 0.24, 2.3, 20], "900 K": [0.021, 0.21, 2.1, 19]}, "b": {"300 K": [0.073, 0.72, 7.0, 50], "600 K": [0.064, 0.63, 6.2, 44], "900 K": [0.052, 0.52, 5.0, 37]}, "c": {"300 K": [0.015, 0.14, 1.3, 8.4], "600 K": [0.011, 0.11, 1.0, 10], "900 K": [0.01, 0.1, 1.0, 11]}}, "fermi_level_below_the_valence_band_top_eV": {"300 K": [-0.1, -0.03, 0.04, 0.21], "600 K": [-0.25, -0.13, 0.0, 0.2], "900 K": [-0.44, -0.26, -0.07, 0.17]}, "conductivity_mass_in_electron_masses": {"300 K": [0.75, 0.75, 0.78, 1.1], "600 K": [0.86, 0.86, 0.89, 1.1], "900 K": [1.0, 1.0, 1.0, 1.3]}, "seebeck_mass_in_electron_masses": {"300 K": [1.4, 1.4, 1.4, 1.6], "600 K": [1.5, 1.5, 1.5, 1.6], "900 K": [1.5, 1.5, 1.5, 1.6]}, "highest_power_factor_over_relaxation_time_1e10_W_per_m_K2_s": {"300 K": 9.2, "600 K": 23, "900 K": 36}, "doping_at_that_power_factor_per_cm3": {"300 K": 2e+20, "600 K": 4e+20, "900 K": 6e+20}, "seebeck_coefficient_at_that_power_factor_microvolt_per_K": {"300 K": 131, "600 K": 149, "900 K": 158}, "gap_of_these_bands_eV": 2.5}, "ground_state": {"method": "r²SCAN", "program": "dft", "energy_above_hull_meV_per_atom": 27, "magnetic_order": "none"}, "notes_on_the_results": {"notes": ["The bands have a gap of 2.50 eV, against a gap of 2.51 eV without spin–orbit coupling.", "Within 0.3 eV of their top, the valence bands have maxima at the zone-boundary point k = (0, 0, 0.5) (one valley, shared by 2 bands) and at a point near k = (0, 0.53, 0) (2 valleys, 0.19 eV lower). Here k is in the reciprocal axes of the conventional cell. Valleys with a barrier of under 15 meV between them count as one. Where two bands cross, the interpolation can make the crossing look like a valley.", "The sums count the calculated bands' states within 1.2 eV of the band edges, with BoltzTraP2's limit on the Fermi function's argument (fd._FD_XMAX) set to 60. For the second set, our script finds the mean squared velocity at each energy in bins of 0.005 meV, on up to eight randomly shifted k-meshes.", "BoltzTraP2 interpolated the bands from 425 k-points that symmetry leaves distinct, and misses further points near the edges by about 1 meV. The crystal's lattice planes lie up to 10.4 Å apart, so each k-point near a band edge was put on a line of 12 across the zone, at right angles to those planes. As a check, the sums were repeated with lines of half as many, and with a Fourier series that is smoother from one line to the next, each time with other random shifts. That changes the given tables of Seebeck coefficients and conductivities by 2% or less, with a coefficient's size taken as at least 86 μV/K and at most 500."]}, "run_times": {"this_property": ["r²SCAN+SOC single point with band energies, 3 runs (14 atoms, 32 k-points): from 13 s (bands at 26 k-points) to 2.4 min (bands at 118 k-points) on 16 vCPUs, summing to 3.2 min.", "r²SCAN+SOC single point with band energies (14 atoms, 32 k-points, bands at 233 k-points): 4.0 min on 16 vCPUs (Intel Xeon).", "BoltzTraP2, band interpolation and Boltzmann transport, 3 runs (14 atoms, 12 bands): from 20 s (425 irreducible k-points) to 21 s (325 irreducible k-points) on 4 vCPUs (AMD EPYC), summing to 62 s.", "BoltzTraP2, band interpolation and search for valleys (14 atoms, 12 bands, 198 irreducible k-points): 2 s on 4 vCPUs (AMD EPYC).", "Together these used 2.0 vCPU-hours."]}}